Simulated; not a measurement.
{"formula": "PbPaBr6", "space_group": "R-3", "property": "band gap", "method": {"name": "HSE06, without phonons or spin–orbit coupling", "program": "dft", "known_error": "We have no test on such magnets, and in our tests on four magnetic dioxides of actinides HSE06 missed the measured gap by 0.3 eV on average."}, "notes": ["Spin–orbit coupling, which is left out, may narrow this gap.", "In our tests on 186 insulators with lead, it took 0.3 eV off the gap in the median, and up to 1.4.", "HSE06 with spin–orbit coupling isn't set up here for magnets.", "Coordinates of k are in the reciprocal axes of the conventional cell.", "The remaining notes are on the crystal's structure and ground state.", "Few compounds of Pa have been made, so a missing competing phase is likelier than usual.", "A partly filled 5f shell has several states in r²SCAN, and a calculation can end in one that is up to 0.1 eV per atom above the lowest, with another gap and another ranking of the magnetic orders.", "r²SCAN puts the filled 5f levels of protactinium too high and the empty ones too low, so the real gap may be much wider than r²SCAN's, as it was by 1.5 to 2 eV in our tests of three dioxides.", "The ground state's two gaps alone don't show whether spin–orbit coupling has inverted the bands.", "r²SCAN+rVV10 can choose the wrong magnetic order, or give one to a crystal that really has none."], "caution": "The crystal's structure or ground state is in some doubt; see the notes after the results.", "values": {"band_gap_eV": 3.07, "gap_type": "direct", "valence_top_at": "zone-boundary point k = (0, 0.5, 1)", "conduction_bottom_at": "zone-boundary point k = (0, 0.5, 1)", "least_direct_gap_eV": 3.07, "band_gap_with_spin_orbit_eV": null}, "structure": {"cell": {"a": 7.028, "c": 19.637}, "sites": [["Pb", "3a", 0, 0, 0], ["Pa", "3b", 0, 0, 0.5], ["Br", "18f", 0.0273, 0.341, 0.4187]], "relaxed_in": "r²SCAN+rVV10", "starting_structure": "a calculated one from the Alexandria database"}, "ground_state": {"method": "r²SCAN+rVV10", "program": "dft", "energy_above_hull_meV_per_atom": 21, "band_gap_eV": 1.09, "band_gap_with_spin_orbit_eV": 0.75, "magnetic_order": "ferromagnetic", "kind_of_order_is_decided_in_this_method": false}, "notes_on_the_results": {"notes": ["Both edges belong to the majority spin.", "The valence bands are as high at the zone-boundary point k = (0.5, 0, 0.5), to within 0.01 eV.", "The remaining notes are on the crystal's structure and ground state.", "The ground state's moments on protactinium are the spins alone, without the orbital moments that spin–orbit coupling brings. The real moments on protactinium, and their order, may be quite different, or they may vanish.", "The magnetic order is undecided, since the lowest states are too close to rank with confidence. The spins lie 7.0 Å or more apart and hardly couple, so they would be paramagnetic at all but the lowest temperatures.", "The gap depends on the order: in r²SCAN+rVV10 and on the same k-points, another state, with opposed spins and no net moment, has a gap that is 0.10 eV wider."]}, "run_times": {"this_property": ["HSE06 single point with band energies, 2 runs (8 atoms, 3×3×3 k-mesh, bands at 3 k-points, spin-polarised): 2.5 to 2.9 min each on 16 vCPUs (Intel Xeon).", "PBEsol+U single point, 2 runs (8 atoms, 2×2×2 k-mesh, spin-polarised): 8 to 17 s each on 4 vCPUs (Intel Xeon).", "PBEsol+U search for the lowest filling of the orbitals (8 atoms, 2×2×2 k-mesh, spin-polarised, light settings): 10 s on 4 vCPUs (Intel Xeon).", "Together these used 88 vCPU-minutes."]}}